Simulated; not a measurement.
{"formula": "YHfCo4", "space_group": "F-43m", "property": "Bader charges", "method": {"name": "r²SCAN, with Bader's analysis of the density", "program": "our DFT code", "known_error": "In our tests on over 100 crystals, our DFT code's and VASP's mean charges of an element differed by 0.01 e in the median, and by about 0.3 e at most, in perchlorates, where our DFT code's match a calculation with all the electrons."}, "notes": ["A Bader charge is not an oxidation state: in a salt it's usually smaller, and in an alloy it also counts how the atoms share the space.", "Our own script averages the atoms' charges, and gives any maximum of the density on a bond between two like atoms of a non-metal or metalloid to those atoms.", "Electrons between the atoms, as in an electride, count as an atom's unless the density has a maximum there.", "The values leave out spin–orbit coupling.", "The remaining notes are on the crystal's structure and ground state.", "r²SCAN puts the magnetic metals Cr, Fe and Co too low in energy beside many of their compounds, so one that has been made can seem unstable, most of all where that element is among its competing phases.", "r²SCAN can give a metal moments that are too large, or that the real one lacks, and can choose the wrong order."], "values": {"mean_charges_e": {"Y": 1.46, "Hf": 1.34, "Co": -0.7}, "mean_basin_volumes_Å3": {"Y": 13.5, "Hf": 14.8, "Co": 14.6}}, "structure": {"cell": {"a": 7.023}, "sites": [["Y", "4a", 0, 0, 0], ["Hf", "4c", 0.25, 0.25, 0.25], ["Co", "16e", 0.6244, 0.6244, 0.6244]], "relaxed_in": "r²SCAN", "starting_structure": "a calculated one from the Alexandria database"}, "ground_state": {"method": "r²SCAN", "program": "our DFT code", "energy_above_hull_meV_per_atom": 98, "magnetic_order": "ferromagnetic"}, "run_times": {"this_property": ["Our DFT code, r²SCAN single point with Bader charges (6 atoms, 1,024 k-points, spin-polarised): 45 s on 4 vCPUs (AMD EPYC)."]}}